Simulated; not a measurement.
{"formula": "LaAg5Al7", "space_group": "Imm2", "property": "plasma frequency and Fermi velocity", "method": {"name": "r²SCAN", "program": "The DFT code and BoltzTraP2 26.3.1", "known_error": "In our tests on 28 metals, its plasma frequencies missed the measured ones by 13% in the median and were mostly too high, most of all in the magnets Fe and FeSn, at 1.7 and 2.6 times the measured."}, "notes": ["BoltzTraP2 interpolated the bands from 2702 irreducible k-points. The sums over the Fermi surface are at 300 K, without spin–orbit coupling. The plasma frequency is Drude's, unscreened. All electrons are taken to have one mean free path λ, which isn't calculated. Correlations that make electrons heavier are left out."], "values": {"plasma_frequency_eV": 4.67, "rms_fermi_velocity_1e5_m_per_s": 7.78, "resistivity_times_mean_free_path_1e-16_ohm_m2": 18.1, "lowest_plasma_frequency_eV": 4.24, "highest_plasma_frequency_eV": 5.19, "resistivity_times_mean_free_path_along_best_axis_1e-16_ohm_m2": 14.9, "resistivity_times_mean_free_path_along_worst_axis_1e-16_ohm_m2": 22.7}, "structure": {"cell": {"a": 5.503, "b": 9.294, "c": 9.126}, "sites": [["La", "2a", 0, 0, 0], ["Ag", "2b", 0, 0.5, 0.2834], ["Ag", "8e", 0.2485, 0.2576, 0.7475], ["Al", "2a", 0, 0, 0.3557], ["Al", "2a", 0, 0, 0.6455], ["Al", "2b", 0, 0.5, 0.7259], ["Al", "4d", 0, 0.2794, 0.4955], ["Al", "4d", 0, 0.3549, 0.0049]], "relaxed_in": "r²SCAN", "starting_structure": "a calculated one from the Alexandria database"}, "ground_state": {"method": "r²SCAN", "program": "dft", "energy_above_hull_meV_per_atom": 2, "magnetic_order": "none"}, "notes_on_the_results": {"notes": ["The plasma frequency is 5.19 eV along a, 4.53 along b and 4.24 along c, with a root mean square of 4.67. On their own k-mesh, these sums have 0.25 states per eV and atom at the Fermi level.", "The resistivity times λ is 14.9 × 10⁻¹⁶ Ω m² along a, 18.4 along b and 22.7 along c, with a harmonic mean of 18.1."]}, "run_times": {"this_property": ["r²SCAN single point with band energies, 10 runs (13 atoms, 180 k-points): from 14 s (bands at 59 k-points) to 74 s (bands at 1,351 k-points) on 16 vCPUs (AMD EPYC), summing to 6.7 min.", "BoltzTraP2, band interpolation and Boltzmann transport, 5 runs (13 atoms, 5 bands): from 7 s (59 irreducible k-points) to 42 s (2,702 irreducible k-points) on 4 vCPUs (Intel Xeon), summing to 73 s.", "Together these used 1.9 vCPU-hours."]}}